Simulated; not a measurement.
{"formula": "Hf2ON2", "space_group": "P1", "property": "electric field gradients and quadrupole couplings", "method": {"name": "r²SCAN", "program": "dft", "known_error": "In our tests on 74 crystals, 83 quadrupole couplings of various elements lay typically 10% from the measured ones, and within 25% four times in five, though small ones can be far off."}, "notes": ["The gradients are for atoms at rest. Vzz is the tensor's principal value of largest size. A coupling is the size of eQVzz/h, for the isotope's tabulated quadrupole moment Q (Stone, IAEA, INDC(NDS)-0833, 2021). A site's number counts its element's sites in the structure's order.", "Spin–orbit coupling is left out, which can move the gradients at and beside Hf. In our tests it moved some heavy elements' by next to nothing, and Bi's in Bi₂Se₃ by over half.", "The remaining notes are on the crystal's structure and ground state.", "The gap in r²SCAN is typically 20 to 30% too narrow, by our tests."], "caution": "Some of these results are doubtful; see the notes after them.", "values": {"sites": {"Hf1": {"Vzz_1e21_V_per_m2": 13.6, "asymmetry": 0.88, "isotope": "177Hf", "quadrupole_coupling_size_MHz": 1105, "highest_NQR_line_MHz": 217}, "Hf2": {"Vzz_1e21_V_per_m2": -14.7, "asymmetry": 0.75, "isotope": "177Hf", "quadrupole_coupling_size_MHz": 1196, "highest_NQR_line_MHz": 241}, "Hf3": {"Vzz_1e21_V_per_m2": -27.3, "asymmetry": 0.67, "isotope": "177Hf", "quadrupole_coupling_size_MHz": 2222, "highest_NQR_line_MHz": 454}, "Hf4": {"Vzz_1e21_V_per_m2": 16.1, "asymmetry": 0.89, "isotope": "177Hf", "quadrupole_coupling_size_MHz": 1313, "highest_NQR_line_MHz": 257}, "Hf5": {"Vzz_1e21_V_per_m2": 29.9, "asymmetry": 0.33, "isotope": "177Hf", "quadrupole_coupling_size_MHz": 2436, "highest_NQR_line_MHz": 516}, "Hf6": {"Vzz_1e21_V_per_m2": 33.7, "asymmetry": 0.57, "isotope": "177Hf", "quadrupole_coupling_size_MHz": 2745, "highest_NQR_line_MHz": 568}, "Hf7": {"Vzz_1e21_V_per_m2": -21.3, "asymmetry": 0.23, "isotope": "177Hf", "quadrupole_coupling_size_MHz": 1732, "highest_NQR_line_MHz": 369}, "Hf8": {"Vzz_1e21_V_per_m2": 33.5, "asymmetry": 0.68, "isotope": "177Hf", "quadrupole_coupling_size_MHz": 2728, "highest_NQR_line_MHz": 556}, "Hf9": {"Vzz_1e21_V_per_m2": -28.7, "asymmetry": 0.15, "isotope": "177Hf", "quadrupole_coupling_size_MHz": 2337, "highest_NQR_line_MHz": 500}, "Hf10": {"Vzz_1e21_V_per_m2": -14.2, "asymmetry": 0.38, "isotope": "177Hf", "quadrupole_coupling_size_MHz": 1154, "highest_NQR_line_MHz": 244}, "Hf11": {"Vzz_1e21_V_per_m2": -30.7, "asymmetry": 0.78, "isotope": "177Hf", "quadrupole_coupling_size_MHz": 2500, "highest_NQR_line_MHz": 500}, "Hf12": {"Vzz_1e21_V_per_m2": -16.2, "asymmetry": 0.47, "isotope": "177Hf", "quadrupole_coupling_size_MHz": 1320, "highest_NQR_line_MHz": 276}, "Hf13": {"Vzz_1e21_V_per_m2": 31.2, "asymmetry": 0.7, "isotope": "177Hf", "quadrupole_coupling_size_MHz": 2540, "highest_NQR_line_MHz": 516}, "Hf14": {"Vzz_1e21_V_per_m2": 32.9, "asymmetry": 0.42, "isotope": "177Hf", "quadrupole_coupling_size_MHz": 2680, "highest_NQR_line_MHz": 564}, "Hf15": {"Vzz_1e21_V_per_m2": -22.6, "asymmetry": 0.61, "isotope": "177Hf", "quadrupole_coupling_size_MHz": 1839, "highest_NQR_line_MHz": 379}, "Hf16": {"Vzz_1e21_V_per_m2": -16.1, "asymmetry": 0.37, "isotope": "177Hf", "quadrupole_coupling_size_MHz": 1313, "highest_NQR_line_MHz": 277}, "O1": {"Vzz_1e21_V_per_m2": 1.92, "asymmetry": 0.92, "isotope": "17O", "quadrupole_coupling_size_MHz": 1.19, "highest_NQR_line_MHz": 0.319}, "O2": {"Vzz_1e21_V_per_m2": 1.62, "asymmetry": 0.77, "isotope": "17O", "quadrupole_coupling_size_MHz": 1.0, "highest_NQR_line_MHz": 0.276}, "O3": {"Vzz_1e21_V_per_m2": 2.36, "asymmetry": 0.97, "isotope": "17O", "quadrupole_coupling_size_MHz": 1.46, "highest_NQR_line_MHz": 0.388}, "O4": {"Vzz_1e21_V_per_m2": -1.89, "asymmetry": 0.89, "isotope": "17O", "quadrupole_coupling_size_MHz": 1.17, "highest_NQR_line_MHz": 0.316}, "O5": {"Vzz_1e21_V_per_m2": 2.02, "asymmetry": 0.99, "isotope": "17O", "quadrupole_coupling_size_MHz": 1.25, "highest_NQR_line_MHz": 0.332}, "O6": {"Vzz_1e21_V_per_m2": -1.91, "asymmetry": 0.88, "isotope": "17O", "quadrupole_coupling_size_MHz": 1.18, "highest_NQR_line_MHz": 0.319}, "O7": {"Vzz_1e21_V_per_m2": -2.09, "asymmetry": 0.68, "isotope": "17O", "quadrupole_coupling_size_MHz": 1.29, "highest_NQR_line_MHz": 0.361}, "O8": {"Vzz_1e21_V_per_m2": 2.11, "asymmetry": 0.67, "isotope": "17O", "quadrupole_coupling_size_MHz": 1.3, "highest_NQR_line_MHz": 0.364}, "N1": {"Vzz_1e21_V_per_m2": -1.23, "asymmetry": 0.54, "Vzz_axis": "at 62° to its shortest bond (to Hf)", "isotope": "14N", "quadrupole_coupling_size_MHz": 0.61, "highest_NQR_line_MHz": 0.54}, "N2": {"Vzz_1e21_V_per_m2": 1.17, "asymmetry": 0.25, "Vzz_axis": "at 65° to its shortest bond (to Hf)", "isotope": "14N", "quadrupole_coupling_size_MHz": 0.577, "highest_NQR_line_MHz": 0.469}, "N3": {"Vzz_1e21_V_per_m2": -1.34, "asymmetry": 0.91, "Vzz_axis": "at 29° to its shortest bond (to Hf)", "isotope": "14N", "quadrupole_coupling_size_MHz": 0.661, "highest_NQR_line_MHz": 0.647}, "N4": {"Vzz_1e21_V_per_m2": 1.65, "asymmetry": 0.05, "Vzz_axis": "at 86° to its shortest bond (to Hf)", "isotope": "14N", "quadrupole_coupling_size_MHz": 0.815, "highest_NQR_line_MHz": 0.622}, "N5": {"Vzz_1e21_V_per_m2": 1.27, "asymmetry": 0.34, "Vzz_axis": "at 76° to its shortest bond (to Hf)", "isotope": "14N", "quadrupole_coupling_size_MHz": 0.628, "highest_NQR_line_MHz": 0.524}, "N6": {"Vzz_1e21_V_per_m2": 1.94, "asymmetry": 0.46, "Vzz_axis": "at 74° to its shortest bond (to Hf)", "isotope": "14N", "quadrupole_coupling_size_MHz": 0.96, "highest_NQR_line_MHz": 0.832}, "N7": {"Vzz_1e21_V_per_m2": 1.07, "asymmetry": 0.99, "isotope": "14N", "quadrupole_coupling_size_MHz": 0.531, "highest_NQR_line_MHz": 0.529}, "N8": {"Vzz_1e21_V_per_m2": 1.24, "asymmetry": 0.4, "Vzz_axis": "at 77° to its shortest bond (to Hf)", "isotope": "14N", "quadrupole_coupling_size_MHz": 0.611, "highest_NQR_line_MHz": 0.52}, "N9": {"Vzz_1e21_V_per_m2": 1.75, "asymmetry": 0.24, "Vzz_axis": "at 77° to its shortest bond (to Hf)", "isotope": "14N", "quadrupole_coupling_size_MHz": 0.867, "highest_NQR_line_MHz": 0.701}, "N10": {"Vzz_1e21_V_per_m2": 1.36, "asymmetry": 0.85, "Vzz_axis": "at 28° to its shortest bond (to Hf)", "isotope": "14N", "quadrupole_coupling_size_MHz": 0.673, "highest_NQR_line_MHz": 0.649}, "N11": {"Vzz_1e21_V_per_m2": 1.78, "asymmetry": 0.56, "Vzz_axis": "at 58° to its shortest bond (to Hf)", "isotope": "14N", "quadrupole_coupling_size_MHz": 0.879, "highest_NQR_line_MHz": 0.782}, "N12": {"Vzz_1e21_V_per_m2": 1.46, "asymmetry": 0.4, "Vzz_axis": "at 64° to its shortest bond (to Hf)", "isotope": "14N", "quadrupole_coupling_size_MHz": 0.722, "highest_NQR_line_MHz": 0.614}, "N13": {"Vzz_1e21_V_per_m2": 1.26, "asymmetry": 0.72, "Vzz_axis": "at 82° to its shortest bond (to Hf)", "isotope": "14N", "quadrupole_coupling_size_MHz": 0.621, "highest_NQR_line_MHz": 0.578}, "N14": {"Vzz_1e21_V_per_m2": 1.51, "asymmetry": 0.34, "Vzz_axis": "at 77° to its shortest bond (to Hf)", "isotope": "14N", "quadrupole_coupling_size_MHz": 0.748, "highest_NQR_line_MHz": 0.624}, "N15": {"Vzz_1e21_V_per_m2": -1.2, "asymmetry": 0.61, "Vzz_axis": "at 29° to its shortest bond (to Hf)", "isotope": "14N", "quadrupole_coupling_size_MHz": 0.592, "highest_NQR_line_MHz": 0.534}, "N16": {"Vzz_1e21_V_per_m2": 0.99, "asymmetry": 0.65, "Vzz_axis": "at 29° to its shortest bond (to Hf)", "isotope": "14N", "quadrupole_coupling_size_MHz": 0.488, "highest_NQR_line_MHz": 0.446}}}, "structure": {"cell": {"a": 8.692, "b": 8.702, "c": 8.705, "alpha": 109.54, "beta": 109.41, "gamma": 109.31}, "sites": [["Hf", "1a", 0, 0, 0], ["Hf", "1a", 0.0002, 0.4879, 0.497], ["Hf", "1a", 0.032, 0.7676, 0.3163], ["Hf", "1a", 0.2169, 0.7326, 0.03], ["Hf", "1a", 0.2413, 0.5242, 0.2772], ["Hf", "1a", 0.2448, 0.0278, 0.7818], ["Hf", "1a", 0.2865, 0.3187, 0.5285], ["Hf", "1a", 0.4685, 0.2746, 0.2464], ["Hf", "1a", 0.5013, 0.0604, 0.5618], ["Hf", "1a", 0.5041, 0.552, 0.059], ["Hf", "1a", 0.5346, 0.7651, 0.8109], ["Hf", "1a", 0.7181, 0.2423, 0.0348], ["Hf", "1a", 0.7454, 0.5043, 0.7716], ["Hf", "1a", 0.7649, 0.0345, 0.2818], ["Hf", "1a", 0.7951, 0.8094, 0.5278], ["Hf", "1a", 0.9764, 0.2831, 0.7531], ["O", "1a", 0.2468, 0.0622, 0.5514], ["O", "1a", 0.2661, 0.9864, 0.016], ["O", "1a", 0.4724, 0.976, 0.7654], ["O", "1a", 0.4737, 0.8029, 0.0368], ["O", "1a", 0.5311, 0.5584, 0.3357], ["O", "1a", 0.702, 0.0085, 0.5033], ["O", "1a", 0.7346, 0.7462, 0.7268], ["O", "1a", 0.9818, 0.7715, 0.0522], ["N", "1a", 0.0165, 0.7563, 0.5538], ["N", "1a", 0.0204, 0.0654, 0.7915], ["N", "1a", 0.0254, 0.2447, 0.5177], ["N", "1a", 0.207, 0.2504, 0.2416], ["N", "1a", 0.226, 0.4827, 0.0092], ["N", "1a", 0.2884, 0.5734, 0.5521], ["N", "1a", 0.2961, 0.8005, 0.3135], ["N", "1a", 0.4857, 0.2937, 0.0072], ["N", "1a", 0.5178, 0.5204, 0.8175], ["N", "1a", 0.5227, 0.2813, 0.5074], ["N", "1a", 0.7169, 0.2603, 0.2937], ["N", "1a", 0.7607, 0.2909, 0.8215], ["N", "1a", 0.7819, 0.7835, 0.2664], ["N", "1a", 0.7899, 0.0287, 0.0453], ["N", "1a", 0.9761, 0.4908, 0.2299], ["N", "1a", 0.9912, 0.5409, 0.7499]], "relaxed_in": "r²SCAN", "starting_structure": "a calculated one from the Materials Project"}, "ground_state": {"method": "r²SCAN", "program": "dft", "energy_above_hull_meV_per_atom": 2, "magnetic_order": "none"}, "notes_on_the_results": {"notes": ["By Löwdin's projections, N11's p orbital along the axis of Vzz holds 1.41 electrons, and the two across it 1.45 each on average; N6's p orbital along the axis of Vzz holds 1.41 electrons, and the two across it 1.45 each on average; N9's p orbital along the axis of Vzz holds 1.41 electrons, and the two across it 1.45 each on average. These counts move charge from anions to cations, so they compare only between sites with like neighbours, and to about 0.03 electron. In our tests an imbalance of under 0.2 electron followed the gradient poorly.", "Where the asymmetry is near 1, Vzz's sign and axis say little."]}, "run_times": {"this_property": ["r²SCAN single point with electric field gradients (40 atoms, 96 k-points): 2.6 min on 16 vCPUs (Intel Xeon).", "r²SCAN single point (40 atoms, 96 k-points): 3.4 min on 16 vCPUs (Intel Xeon).", "Together these used 96 vCPU-minutes."]}}